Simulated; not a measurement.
{"material": "amorphous Mg₀.₉Nb₀.₁O₁.₁₅ on Si₃Ge", "family": "amorphous insulators on silicon, germanium and other cubic channels", "design": {"channel": "Si3Ge", "host": "Mg", "guest": "Nb", "share": 0.1, "nitrogen": 0}, "what": "one periodic stack of amorphous Mg₀.₉Nb₀.₁O₁.₁₅ and Si₃Ge(001), with two interfaces", "formula": "Mg59Nb6Ge24O90Si64", "method": "A stack is periodic, with two abrupt interfaces on Si₃Ge(001), and has no native oxide, interlayer, hydrogen or fixed charge. The insulator has just enough extra anions to take the electrons of the faces' cut bonds. The channel is an unstrained, ordered cell of eight atoms, and not a random alloy. The insulator was melted and quenched between the faces by the learned potential PET-MAD, with every mass set to 25 u, under restraints that keep the channel whole, its back bonds free of anions, the anions apart and the film unpolarised. Then r²SCAN relaxed it for up to about eight steps at one k-point, with the channel's inner planes held, and lined up the two sides by the potentials at their atoms. The insulator's edges are medians over 6 cells of the glass alone, which PET-MAD quenched and r²SCAN relaxed. They are from PBE0 with 1/ε∞ of exact exchange, in one snapshot of PET-MAD's zero-point and 300 K vibrations. The channel's edges are HSE06's at r²SCAN's lattice, with the valence edge raised as spin–orbit coupling raises r²SCAN's. The code is our DFT code, but for the channel's lattice and spin–orbit shift and the glass's ε∞, which are VASP's.", "check_against_measurements": {"summary": "This method failed its check, against internal photoemission from one group on 12 channels and photoemission from seven groups on silicon. Between channels, a change in the insulator's conduction edge over the channel's valence edge was 0.68 eV off (root mean square), where 0.5 was allowed and predicting no change gives 0.70. A change of insulator was 0.69 eV off for electrons, against 0.64, and 0.87 for holes, against 0.92. Without silica, both were about twice as far off as predicting no change. Against internal photoemission, the conduction edges of insulators other than silica lay 0.5 eV too low on silicon, on average, and 0.5 eV too high on germanium. Barriers for holes were 0.7 eV too high on average, and Al₂O₃'s and HfO₂'s on silicon 0.9 to 2.3 eV too high. Nine of the alloy channels weren't compared, SiGe among them. The channel's gap, which the barrier for electrons subtracts, is unchecked, as are the density, the permittivity and the bonds.", "properties": {}}, "caveats": ["The potential feels no long-range field, and it sets where the ions near the interface end up, and so the interface's dipole. Melting eight pairs again in r²SCAN moved their mean barriers by up to 0.7 eV, and the standard errors leave that out.", "A stack has a gap if r²SCAN gives it over 0.3 eV at its one k-point. The others are averaged in, and the mean is unsound if they are the majority.", "By our own rule, a cell is partly crystallised if its cations' strongest Bragg peak is over half a perfect crystal's. Glassy ones have 0.15 to 0.4 of it, and some lie between.", "The hybrid's gaps of these glasses can miss those of real films by about 2 eV either way. Silica's is 9.9 eV against a measured 8.9 (Afanas'ev and Stesmans, 2000)."], "against_photoemission": "This very pair wasn't compared. In the check's MgO on Si, the insulator's conduction edge over the channel's valence edge is 0.80 eV below one group's measured value, and the barrier for holes is 0.31 eV above what follows from that group's gap of the insulator. This design may miss by another amount.", "this_stack": {"electron_barrier_ev": 1.308, "hole_barrier_ev": 3.533, "r2scan_gap_at_one_k_point_ev": 1.246}, "mean_of_all_stacks": {"electron_barrier_ev": 1.575, "hole_barrier_ev": 3.265, "percent_with_a_gap": 100.0}, "partly_crystallised": false, "strongest_bragg_peak_of_the_cations": 0.203, "mean_atom_of_the_channel_faces": {"bonds_to_insulator_anions": 2.062, "bonds_to_insulator_cations": 0.25, "bonds_along_the_face": 0.0, "share_with_under_four_bonds": 0.0}, "largest_force_left_ev_angstrom": 0.094, "quench_ps": 13.8, "structure_from_learned_potential": {"lattice_angstrom": [[10.99, 0.0, 0.0], [0.0, 10.99, 0.0], [0.0, 0.0, 31.364]], "sites_fractional": [["Si", 0.9818, 0.9844, 0.44], ["Si", 0.2882, 0.2776, 0.4423], ["Si", 0.9728, 0.4914, 0.4445], ["Si", 0.2668, 0.7818, 0.4387], ["Si", 0.4825, 0.9847, 0.4401], ["Si", 0.7716, 0.2791, 0.4397], ["Si", 0.4957, 0.4859, 0.431], ["Si", 0.7788, 0.7715, 0.443], ["Ge", 0.1245, 0.3767, 0.4025], ["Si", 0.3834, 0.1323, 0.3963], ["Ge", 0.1222, 0.8794, 0.3943], ["Si", 0.3771, 0.6348, 0.3962], ["Ge", 0.6308, 0.3691, 0.3908], ["Si", 0.8799, 0.1326, 0.3983], ["Ge", 0.6257, 0.8708, 0.3989], ["Si", 0.8794, 0.6308, 0.3966], ["Si", 0.0045, 0.252, 0.353], ["Ge", 0.253, 0.0071, 0.3513], ["Si", 0.0015, 0.7502, 0.3506], ["Ge", 0.2481, 0.5037, 0.3533], ["Si", 0.5015, 0.2477, 0.349], ["Ge", 0.7509, 0.0046, 0.3532], ["Si", 0.5028, 0.751, 0.3511], ["Ge", 0.7548, 0.5065, 0.3501], ["Si", 0.1236, 0.1264, 0.3066], ["Si", 0.3764, 0.3736, 0.3066], ["Si", 0.1236, 0.6264, 0.3066], ["Si", 0.3764, 0.8736, 0.3066], ["Si", 0.6236, 0.1264, 0.3066], ["Si", 0.8764, 0.3736, 0.3066], ["Si", 0.6236, 0.6264, 0.3066], ["Si", 0.8764, 0.8736, 0.3066], ["Si", 0.9986, 0.0014, 0.2638], ["Si", 0.2514, 0.2486, 0.2638], ["Si", 0.9986, 0.5014, 0.2638], ["Si", 0.2514, 0.7486, 0.2638], ["Si", 0.4986, 0.0014, 0.2638], ["Si", 0.7514, 0.2486, 0.2638], ["Si", 0.4986, 0.5014, 0.2638], ["Si", 0.7514, 0.7486, 0.2638], ["Ge", 0.1236, 0.3736, 0.22], ["Si", 0.3764, 0.1264, 0.22], ["Ge", 0.1236, 0.8736, 0.22], ["Si", 0.3764, 0.6264, 0.22], ["Ge", 0.6236, 0.3736, 0.22], ["Si", 0.8764, 0.1264, 0.22], ["Ge", 0.6236, 0.8736, 0.22], ["Si", 0.8764, 0.6264, 0.22], ["Si", 0.9986, 0.2486, 0.1752], ["Ge", 0.2514, 0.0014, 0.1752], ["Si", 0.9986, 0.7486, 0.1752], ["Ge", 0.2514, 0.5014, 0.1752], ["Si", 0.4986, 0.2486, 0.1752], ["Ge", 0.7514, 0.0014, 0.1752], ["Si", 0.4986, 0.7486, 0.1752], ["Ge", 0.7514, 0.5014, 0.1752], ["Si", 0.1236, 0.1264, 0.1314], ["Si", 0.3764, 0.3736, 0.1314], ["Si", 0.1236, 0.6264, 0.1314], ["Si", 0.3764, 0.8736, 0.1314], ["Si", 0.6236, 0.1264, 0.1314], ["Si", 0.8764, 0.3736, 0.1314], ["Si", 0.6236, 0.6264, 0.1314], ["Si", 0.8764, 0.8736, 0.1314], ["Si", 0.9974, 1.0, 0.0878], ["Si", 0.252, 0.2518, 0.0872], ["Si", 0.0018, 0.4989, 0.0892], ["Si", 0.254, 0.7497, 0.0878], ["Si", 0.4985, 0.0022, 0.0887], ["Si", 0.7541, 0.2484, 0.0877], ["Si", 0.4965, 0.5009, 0.087], ["Si", 0.7541, 0.7505, 0.0888], ["Ge", 0.1052, 0.3577, 0.0442], ["Si", 0.3891, 0.1341, 0.0433], ["Ge", 0.1294, 0.8784, 0.0446], ["Si", 0.3745, 0.627, 0.0416], ["Ge", 0.6228, 0.3693, 0.0439], ["Si", 0.8805, 0.1281, 0.0423], ["Ge", 0.6245, 0.8759, 0.0465], ["Si", 0.8882, 0.6332, 0.0462], ["Si", 0.0147, 0.1916, 0.9867], ["Ge", 0.2461, 0.0265, 0.9998], ["Si", 0.0292, 0.7324, 0.0002], ["Ge", 0.2251, 0.5035, 0.0011], ["Si", 0.5257, 0.2317, 0.9951], ["Ge", 0.734, 0.012, 0.9982], ["Si", 0.5204, 0.7406, 0.0019], ["Ge", 0.742, 0.5202, 0.0059], ["O", 0.252, 0.2166, 0.4874], ["O", 0.7942, 0.0362, 0.5336], ["Mg", 0.3501, 0.5893, 0.6724], ["O", 0.4819, 0.2854, 0.95], ["O", 0.7289, 0.253, 0.5779], ["O", 0.1548, 0.6971, 0.5687], ["Mg", 0.2845, 0.9003, 0.6761], ["Nb", 0.9621, 0.0906, 0.5489], ["O", 0.6985, 0.8622, 0.6679], ["Mg", 0.8716, 0.5624, 0.6163], ["Nb", 0.3883, 0.6335, 0.8504], ["Mg", 0.8946, 0.5453, 0.7581], ["O", 0.0002, 0.6892, 0.8818], ["O", 0.2019, 0.7428, 0.483], ["O", 0.991, 0.3104, 0.9575], ["O", 0.9821, 0.9577, 0.8814], ["O", 0.5747, 0.5234, 0.5581], ["Mg", 0.0467, 0.7156, 0.5169], ["O", 0.856, 0.3975, 0.4566], ["Mg", 0.4774, 0.9312, 0.5341], ["O", 0.7525, 0.7245, 0.492], ["Nb", 0.7451, 0.0115, 0.702], ["O", 0.6236, 0.636, 0.9901], ["Mg", 0.7149, 0.2916, 0.7567], ["O", 0.1204, 0.6263, 0.9789], ["O", 0.0546, 0.5084, 0.807], ["Mg", 0.2126, 0.0452, 0.5043], ["O", 0.5404, 0.3389, 0.6359], ["O", 0.298, 0.4841, 0.8564], ["O", 0.2575, 0.4507, 0.9477], ["Mg", 0.7343, 0.478, 0.6876], ["Mg", 0.9149, 0.5726, 0.8464], ["Mg", 0.06, 0.8218, 0.6028], ["Mg", 0.2082, 0.2816, 0.5462], ["O", 0.9402, 0.1151, 0.6094], ["O", 0.0777, 0.7875, 0.7905], ["O", 0.3769, 0.4729, 0.7185], ["O", 0.3062, 0.2216, 0.6093], ["O", 0.7915, 0.4447, 0.8609], ["Mg", 0.1757, 0.937, 0.7787], ["Mg", 0.1286, 0.5881, 0.9118], ["Mg", 0.0903, 0.0806, 0.8447], ["O", 0.5379, 0.0235, 0.4856], ["O", 0.005, 0.2522, 0.8271], ["Mg", 0.4934, 0.3587, 0.6949], ["O", 0.3061, 0.948, 0.5443], ["O", 0.7164, 0.7448, 0.8957], ["O", 0.2269, 0.9561, 0.8409], ["Mg", 0.2834, 0.7754, 0.538], ["O", 0.3902, 0.3889, 0.453], ["O", 0.058, 0.432, 0.8886], ["O", 0.4533, 0.0978, 0.8046], ["O", 0.5103, 0.3133, 0.8641], ["O", 0.7639, 0.1771, 0.7989], ["O", 0.974, 0.6993, 0.6404], ["Mg", 0.6772, 0.7277, 0.8363], ["Mg", 0.9555, 0.4109, 0.538], ["O", 0.9735, 0.0757, 0.958], ["O", 0.4556, 0.748, 0.5469], ["Mg", 0.6106, 0.8867, 0.9119], ["O", 0.317, 0.9391, 0.7385], ["Mg", 0.935, 0.1795, 0.7691], ["O", 0.671, 0.8036, 0.5814], ["Mg", 0.346, 0.8191, 0.9214], ["Mg", 0.796, 0.8571, 0.5368], ["O", 0.884, 0.1197, 0.7012], ["O", 0.7695, 0.495, 0.9512], ["O", 0.3633, 0.8938, 0.453], ["Mg", 0.6185, 0.7009, 0.6783], ["Mg", 0.863, 0.3769, 0.9196], ["O", 0.7791, 0.6341, 0.7123], ["Mg", 0.8069, 0.2143, 0.6335], ["O", 0.8516, 0.3928, 0.6509], ["O", 0.1438, 0.9573, 0.6406], ["Nb", 0.5605, 0.6752, 0.5871], ["O", 0.3228, 0.4323, 0.5514], ["O", 0.7049, 0.2262, 0.4811], ["O", 0.2187, 0.5114, 0.6417], ["O", 0.9456, 0.2372, 0.5252], ["O", 0.4723, 0.6843, 0.6382], ["Mg", 0.8823, 0.7991, 0.9082], ["O", 0.044, 0.5491, 0.7212], ["Mg", 0.6807, 0.42, 0.5973], ["Mg", 0.1432, 0.6315, 0.7695], ["Mg", 0.9162, 0.8829, 0.7893], ["O", 0.6888, 0.5822, 0.6334], ["O", 0.9687, 0.8598, 0.5507], ["Mg", 0.6114, 0.4562, 0.855], ["O", 0.0452, 0.0277, 0.4837], ["O", 0.5673, 0.029, 0.8773], ["O", 0.4918, 0.8061, 0.9564], ["Mg", 0.2666, 0.0392, 0.5978], ["Mg", 0.4285, 0.3364, 0.5883], ["O", 0.8813, 0.8782, 0.4533], ["O", 0.4547, 0.7999, 0.8663], ["O", 0.2446, 0.3169, 0.79], ["Mg", 0.1187, 0.8019, 0.8527], ["O", 0.3212, 0.667, 0.7941], ["Mg", 0.6471, 0.6131, 0.9282], ["O", 0.7553, 0.9503, 0.9457], ["O", 0.6224, 0.126, 0.9795], ["O", 0.0908, 0.3892, 0.5776], ["O", 0.5041, 0.5547, 0.8973], ["Mg", 0.8561, 0.0661, 0.9124], ["O", 0.5411, 0.7109, 0.7341], ["O", 0.5706, 0.5226, 0.4737], ["Mg", 0.6401, 0.0449, 0.8128], ["O", 0.7176, 0.8795, 0.8049], ["O", 0.6206, 0.4168, 0.7312], ["Mg", 0.8625, 0.7643, 0.6821], ["Mg", 0.4088, 0.9727, 0.8466], ["Mg", 0.5945, 0.9533, 0.6235], ["O", 0.5483, 0.5892, 0.8176], ["O", 0.5676, 0.0429, 0.57], ["Mg", 0.1523, 0.3125, 0.9276], ["Mg", 0.7143, 0.5549, 0.5111], ["Mg", 0.7186, 0.7537, 0.7569], ["O", 0.2488, 0.9472, 0.9491], ["O", 0.1169, 0.2673, 0.6857], ["Mg", 0.3751, 0.2434, 0.831], ["O", 0.6248, 0.0569, 0.7392], ["Nb", 0.1321, 0.3723, 0.8344], ["Mg", 0.5941, 0.1925, 0.9036], ["Mg", 0.8288, 0.2771, 0.8436], ["O", 0.5167, 0.276, 0.5367], ["O", 0.2198, 0.2428, 0.8726], ["O", 0.167, 0.1691, 0.9824], ["O", 0.0252, 0.0341, 0.7858], ["O", 0.8206, 0.5058, 0.5598], ["Mg", 0.4464, 0.1598, 0.6486], ["O", 0.1371, 0.1104, 0.5572], ["O", 0.8464, 0.8808, 0.7292], ["Mg", 0.1757, 0.3374, 0.6316], ["O", 0.2501, 0.7049, 0.8881], ["O", 0.8759, 0.3598, 0.747], ["O", 0.0054, 0.5461, 0.4917], ["Mg", 0.1142, 0.6308, 0.673], ["O", 0.8164, 0.6544, 0.8006], ["Mg", 0.2, 0.531, 0.5798], ["Mg", 0.5075, 0.5451, 0.7576], ["Mg", 0.4604, 0.434, 0.5135], ["Mg", 0.2644, 0.3207, 0.727], ["Mg", 0.375, 0.7702, 0.7447], ["Mg", 0.436, 0.0735, 0.7444], ["Mg", 0.4055, 0.4057, 0.9097], ["Mg", 0.0728, 0.9469, 0.9363], ["O", 0.402, 0.2119, 0.707], ["Nb", 0.6475, 0.1637, 0.5366], ["O", 0.4145, 0.9848, 0.6411], ["O", 0.6774, 0.0955, 0.6533], ["O", 0.7801, 0.2184, 0.8993], ["O", 0.257, 0.7251, 0.6969], ["Mg", 0.9835, 0.3831, 0.6983], ["O", 0.9787, 0.8106, 0.9609], ["Mg", 0.0438, 0.101, 0.6625]]}, "structure_after_r2scan": {"lattice_angstrom": [[10.99, 0.0, 0.0], [0.0, 10.99, 0.0], [0.0, 0.0, 31.364]], "sites_fractional": [["Si", 0.9755, 0.9784, 0.4386], ["Si", 0.2804, 0.2712, 0.4407], ["Si", 0.9666, 0.4864, 0.4434], ["Si", 0.2625, 0.7785, 0.4376], ["Si", 0.4776, 0.9818, 0.4388], ["Si", 0.7651, 0.2744, 0.439], ["Si", 0.4871, 0.4811, 0.4305], ["Si", 0.773, 0.7657, 0.4413], ["Ge", 0.1191, 0.3732, 0.4021], ["Si", 0.3802, 0.13, 0.3955], ["Ge", 0.1191, 0.8773, 0.3935], ["Si", 0.3735, 0.6324, 0.396], ["Ge", 0.6256, 0.3676, 0.3906], ["Si", 0.8766, 0.1305, 0.3981], ["Ge", 0.6213, 0.8682, 0.3984], ["Si", 0.8761, 0.6271, 0.396], ["Si", 0.0014, 0.2492, 0.3523], ["Ge", 0.2516, 0.0049, 0.3505], ["Si", 0.9988, 0.7474, 0.35], ["Ge", 0.2456, 0.5009, 0.3529], ["Si", 0.499, 0.2455, 0.3483], ["Ge", 0.7491, 0.0023, 0.3528], ["Si", 0.5, 0.7483, 0.3506], ["Ge", 0.7523, 0.5036, 0.3496], ["Si", 0.1236, 0.1264, 0.3066], ["Si", 0.3764, 0.3736, 0.3066], ["Si", 0.1236, 0.6264, 0.3066], ["Si", 0.3764, 0.8736, 0.3066], ["Si", 0.6236, 0.1264, 0.3066], ["Si", 0.8764, 0.3736, 0.3066], ["Si", 0.6236, 0.6264, 0.3066], ["Si", 0.8764, 0.8736, 0.3066], ["Si", 0.9986, 0.0014, 0.2638], ["Si", 0.2514, 0.2486, 0.2638], ["Si", 0.9986, 0.5014, 0.2638], ["Si", 0.2514, 0.7486, 0.2638], ["Si", 0.4986, 0.0014, 0.2638], ["Si", 0.7514, 0.2486, 0.2638], ["Si", 0.4986, 0.5014, 0.2638], ["Si", 0.7514, 0.7486, 0.2638], ["Ge", 0.1236, 0.3736, 0.22], ["Si", 0.3764, 0.1264, 0.22], ["Ge", 0.1236, 0.8736, 0.22], ["Si", 0.3764, 0.6264, 0.22], ["Ge", 0.6236, 0.3736, 0.22], ["Si", 0.8764, 0.1264, 0.22], ["Ge", 0.6236, 0.8736, 0.22], ["Si", 0.8764, 0.6264, 0.22], ["Si", 0.9986, 0.2486, 0.1752], ["Ge", 0.2514, 0.0014, 0.1752], ["Si", 0.9986, 0.7486, 0.1752], ["Ge", 0.2514, 0.5014, 0.1752], ["Si", 0.4986, 0.2486, 0.1752], ["Ge", 0.7514, 0.0014, 0.1752], ["Si", 0.4986, 0.7486, 0.1752], ["Ge", 0.7514, 0.5014, 0.1752], ["Si", 0.1236, 0.1264, 0.1314], ["Si", 0.3764, 0.3736, 0.1314], ["Si", 0.1236, 0.6264, 0.1314], ["Si", 0.3764, 0.8736, 0.1314], ["Si", 0.6236, 0.1264, 0.1314], ["Si", 0.8764, 0.3736, 0.1314], ["Si", 0.6236, 0.6264, 0.1314], ["Si", 0.8764, 0.8736, 0.1314], ["Si", 0.9965, 0.999, 0.088], ["Si", 0.2505, 0.2517, 0.0872], ["Si", 0.0023, 0.4979, 0.0892], ["Si", 0.2526, 0.7495, 0.0876], ["Si", 0.4972, 0.0022, 0.0886], ["Si", 0.7526, 0.2483, 0.0875], ["Si", 0.4967, 0.4998, 0.0869], ["Si", 0.753, 0.7497, 0.0888], ["Ge", 0.1014, 0.3536, 0.0438], ["Si", 0.3832, 0.1307, 0.0427], ["Ge", 0.1233, 0.8737, 0.0439], ["Si", 0.3705, 0.6228, 0.0416], ["Ge", 0.6191, 0.3665, 0.0429], ["Si", 0.8742, 0.1214, 0.0428], ["Ge", 0.6182, 0.87, 0.0467], ["Si", 0.8836, 0.628, 0.0462], ["Si", 0.0048, 0.1823, 0.9879], ["Ge", 0.2403, 0.0198, 0.9991], ["Si", 0.0223, 0.7254, 0.0002], ["Ge", 0.2208, 0.4996, 0.0016], ["Si", 0.5199, 0.2275, 0.9948], ["Ge", 0.7258, 0.0056, 0.9992], ["Si", 0.5166, 0.7326, 0.0024], ["Ge", 0.7394, 0.515, 0.0049], ["O", 0.2436, 0.208, 0.4857], ["O", 0.7872, 0.0242, 0.5312], ["Mg", 0.3357, 0.5714, 0.6715], ["O", 0.4756, 0.278, 0.9491], ["O", 0.7177, 0.239, 0.5753], ["O", 0.1461, 0.6851, 0.5676], ["Mg", 0.2741, 0.8827, 0.6743], ["Nb", 0.9542, 0.079, 0.5463], ["O", 0.6784, 0.8428, 0.6691], ["Mg", 0.8583, 0.5432, 0.6152], ["Nb", 0.3844, 0.6201, 0.8501], ["Mg", 0.8801, 0.5291, 0.7566], ["O", 0.9968, 0.6748, 0.8805], ["O", 0.1961, 0.7381, 0.4817], ["O", 0.9798, 0.2999, 0.9581], ["O", 0.9633, 0.9445, 0.8826], ["O", 0.5641, 0.5079, 0.5568], ["Mg", 0.04, 0.7078, 0.5152], ["O", 0.8492, 0.3933, 0.4561], ["Mg", 0.4691, 0.9181, 0.5316], ["O", 0.7449, 0.7169, 0.4902], ["Nb", 0.7362, 0.9957, 0.701], ["O", 0.6202, 0.63, 0.9893], ["Mg", 0.6982, 0.258, 0.7539], ["O", 0.1147, 0.6203, 0.9794], ["O", 0.0514, 0.4862, 0.8072], ["Mg", 0.2068, 0.0349, 0.5024], ["O", 0.525, 0.3191, 0.6354], ["O", 0.288, 0.4774, 0.8545], ["O", 0.2482, 0.4463, 0.9475], ["Mg", 0.7198, 0.4558, 0.6877], ["Mg", 0.914, 0.5586, 0.8448], ["Mg", 0.0474, 0.8048, 0.6021], ["Mg", 0.1937, 0.2702, 0.5443], ["O", 0.9352, 0.1035, 0.6072], ["O", 0.0823, 0.7614, 0.7882], ["O", 0.3594, 0.4544, 0.7181], ["O", 0.2903, 0.2072, 0.6082], ["O", 0.7868, 0.4332, 0.8576], ["Mg", 0.1689, 0.9175, 0.777], ["Mg", 0.1232, 0.5732, 0.9123], ["Mg", 0.0603, 0.0447, 0.8417], ["O", 0.5331, 0.0186, 0.4849], ["O", 0.0035, 0.2243, 0.8293], ["Mg", 0.4772, 0.3397, 0.6948], ["O", 0.2991, 0.9361, 0.5427], ["O", 0.7088, 0.7349, 0.8942], ["O", 0.2131, 0.9402, 0.8398], ["Mg", 0.2755, 0.7634, 0.5374], ["O", 0.3812, 0.3834, 0.4519], ["O", 0.0473, 0.4162, 0.8889], ["O", 0.4426, 0.0803, 0.8034], ["O", 0.5056, 0.2995, 0.8616], ["O", 0.7567, 0.1556, 0.7997], ["O", 0.9592, 0.6818, 0.6396], ["Mg", 0.6676, 0.7159, 0.8348], ["Mg", 0.9434, 0.3998, 0.5353], ["O", 0.9663, 0.0653, 0.9586], ["O", 0.448, 0.7348, 0.5449], ["Mg", 0.6018, 0.876, 0.9118], ["O", 0.3091, 0.9223, 0.7368], ["Mg", 0.922, 0.1516, 0.768], ["O", 0.6627, 0.7854, 0.5813], ["Mg", 0.3376, 0.8061, 0.9223], ["Mg", 0.7865, 0.845, 0.5367], ["O", 0.8796, 0.0961, 0.7018], ["O", 0.7645, 0.4887, 0.9498], ["O", 0.3589, 0.8905, 0.4524], ["Mg", 0.6015, 0.6794, 0.676], ["Mg", 0.8577, 0.3675, 0.9185], ["O", 0.7635, 0.6126, 0.7123], ["Mg", 0.7987, 0.1984, 0.6293], ["O", 0.8386, 0.3739, 0.65], ["O", 0.1332, 0.9399, 0.6389], ["Nb", 0.5494, 0.6591, 0.5854], ["O", 0.3115, 0.4187, 0.5506], ["O", 0.6972, 0.2203, 0.4801], ["O", 0.2034, 0.4951, 0.6407], ["O", 0.939, 0.2256, 0.5224], ["O", 0.4565, 0.6644, 0.6355], ["Mg", 0.8775, 0.7848, 0.9064], ["O", 0.0318, 0.5267, 0.7206], ["Mg", 0.6667, 0.4033, 0.5959], ["Mg", 0.1406, 0.6025, 0.7682], ["Mg", 0.9177, 0.8365, 0.7836], ["O", 0.6763, 0.5633, 0.6326], ["O", 0.9592, 0.8472, 0.5497], ["Mg", 0.6062, 0.4418, 0.8535], ["O", 0.0381, 0.0152, 0.4834], ["O", 0.5556, 0.0184, 0.8777], ["O", 0.4846, 0.795, 0.9564], ["Mg", 0.253, 0.0238, 0.5958], ["Mg", 0.4148, 0.3195, 0.5871], ["O", 0.8751, 0.8722, 0.451], ["O", 0.4437, 0.7877, 0.8669], ["O", 0.2351, 0.2948, 0.7905], ["Mg", 0.122, 0.7753, 0.8504], ["O", 0.3184, 0.6493, 0.793], ["Mg", 0.6375, 0.6034, 0.9272], ["O", 0.7424, 0.9424, 0.9467], ["O", 0.6188, 0.1232, 0.9802], ["O", 0.0766, 0.3772, 0.5759], ["O", 0.4967, 0.5392, 0.8956], ["Mg", 0.8451, 0.0566, 0.9142], ["O", 0.5227, 0.6859, 0.7305], ["O", 0.5597, 0.5153, 0.4738], ["Mg", 0.6253, 0.0302, 0.8138], ["O", 0.6662, 0.8605, 0.7997], ["O", 0.6053, 0.3929, 0.7314], ["Mg", 0.8418, 0.7434, 0.6803], ["Mg", 0.3981, 0.9562, 0.8458], ["Mg", 0.5843, 0.9377, 0.6224], ["O", 0.5456, 0.576, 0.8162], ["O", 0.5622, 0.0254, 0.5682], ["Mg", 0.1445, 0.3043, 0.9308], ["Mg", 0.7055, 0.546, 0.5092], ["Mg", 0.6943, 0.7384, 0.7543], ["O", 0.2404, 0.9385, 0.9484], ["O", 0.1029, 0.2492, 0.6846], ["Mg", 0.371, 0.227, 0.8297], ["O", 0.6187, 0.0693, 0.7348], ["Nb", 0.1271, 0.3511, 0.8362], ["Mg", 0.587, 0.1822, 0.9031], ["Mg", 0.8232, 0.2623, 0.8423], ["O", 0.5039, 0.2602, 0.5357], ["O", 0.2348, 0.2555, 0.877], ["O", 0.1586, 0.1614, 0.9825], ["O", 0.0098, 0.0026, 0.7831], ["O", 0.8088, 0.4929, 0.5581], ["Mg", 0.4218, 0.1455, 0.6478], ["O", 0.1295, 0.0978, 0.5551], ["O", 0.832, 0.8591, 0.7281], ["Mg", 0.159, 0.3221, 0.6303], ["O", 0.2451, 0.6897, 0.8887], ["O", 0.8588, 0.3391, 0.7465], ["O", 0.0004, 0.5385, 0.4909], ["Mg", 0.0994, 0.6129, 0.6726], ["O", 0.8227, 0.6594, 0.7988], ["Mg", 0.1878, 0.5177, 0.5786], ["Mg", 0.4907, 0.5258, 0.7574], ["Mg", 0.4502, 0.4207, 0.5127], ["Mg", 0.2477, 0.3024, 0.7266], ["Mg", 0.3624, 0.752, 0.7432], ["Mg", 0.4265, 0.0582, 0.7429], ["Mg", 0.3895, 0.3866, 0.9062], ["Mg", 0.063, 0.9358, 0.9364], ["O", 0.3829, 0.1943, 0.7062], ["Nb", 0.6355, 0.1488, 0.534], ["O", 0.4034, 0.9703, 0.6397], ["O", 0.6839, 0.0706, 0.6495], ["O", 0.7723, 0.2094, 0.8988], ["O", 0.2431, 0.7081, 0.6955], ["Mg", 0.9681, 0.3618, 0.6982], ["O", 0.97, 0.7979, 0.9599], ["Mg", 0.0329, 0.0829, 0.6612]]}, "definitions": "The barrier for holes is the channel's valence edge less the insulator's, and that for electrons is the insulator's conduction edge less the channel's. By our own rule, the glass's valence edge passes over one filled level for every 20 anions, which in oxides usually puts it 0.2 to 0.7 eV under the highest, and with nitrogen can put it further. Its conduction edge passes over up to as many empty levels that are spread over fewer than ten atoms.", "run_times": ["r²SCAN and HSE06 on the channel's crystal in our DFT code (8 atoms): 120 s on 16 vCPUs (Intel Xeon).", "melt, quench and vibrations of the glass with PET-MAD, 6 runs (125 atoms): 2,268 to 2,381 s each on 4 vCPUs (AMD EPYC).", "r²SCAN relaxation of the glass in our DFT code, 6 runs (125 atoms): 158 to 848 s each on 16 vCPUs (Intel Xeon).", "levels of the glass in our DFT code, once with HSE06 and twice with dielectric-dependent PBE0, 6 runs (125 atoms): 310 to 612 s each on 16 vCPUs (AMD EPYC, Intel Xeon).", "melt and quench of the insulator on the channel with PET-MAD, 10 runs (243 atoms): 955 to 2,153 s each on 16 vCPUs (AMD EPYC, Intel Xeon).", "r²SCAN relaxation of the stack in our DFT code, 10 runs (243 atoms): 120 to 474 s each on 16 vCPUs (AMD EPYC, Intel Xeon)."]}